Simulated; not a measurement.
{"formula": "Li4BaAg2", "space_group": "P4_2/mnm", "property": "orbital make-up of the electronic states", "method": {"name": "r²SCAN, with Löwdin's projections of the states", "program": "our DFT code", "known_error": "In our tests on 61 crystals, our DFT code and VASP agreed within 0.05 eV on a centre and 1 point on a share nine times in ten, but another choice of orbitals often changes a share by 10 to 60% of itself, and typically moves a centre by 0.1 eV, or by 0.3 for an early metal's d and 0.7 for a metal's p."}, "notes": ["Our DFT code projects the states on free atoms' orbitals, made orthogonal by Löwdin's method, and our own script averages over energy, so counts and shares are approximate.", "A shell's centre is the mean energy of the middle 80% of its filled states, over all its element's atoms, and its marks are the means around their 10% and 90% points. Its count includes its share of the bonds, so a formally empty shell has one too.", "Energies are from the Fermi level, and states are counted down to −12 eV, or −17 for Ba 5p. A shell may have gaps between its marks, so its centre is a mean and needn't be a level. Weight in a distant band can pull a mark far out, and the centre too.", "Densities of states are of both spins, and are converged to about 5%, except beside narrow peaks and in dips. Those at the Fermi level are averaged over about 0.1 eV, so beside a steep edge they take in its tail.", "The empty d shell of Ba is projected on for the shares, and not for the counts.", "The d shell of Ba is wide enough to take in part of the neighbours' states, so its weight at the Fermi level can be too high.", "These states are calculated without spin–orbit coupling, which would split Ba 5p."], "caution": "Some of these results are doubtful; see the notes after them.", "structure": {"cell": {"a": 8.468, "c": 4.575}, "sites": [["Li", "8i", 0.1486, 0.5932, 0], ["Ba", "2a", 0, 0, 0], ["Ag", "4f", 0.2791, 0.2791, 0]], "relaxed_in": "r²SCAN", "starting_structure": "a calculated one from the Alexandria database"}, "values": {"filled_shells": {"Ba 5p": {"electrons_per_atom": 6.0, "centre_eV": -14.17, "lower_mark_eV": -14.2, "upper_mark_eV": -14.1}, "Ag 4d": {"electrons_per_atom": 9.9, "centre_eV": -4.91, "lower_mark_eV": -5.0, "upper_mark_eV": -4.8}}, "states_at_the_fermi_level_per_eV_per_atom": 0.56, "mean_states_per_eV_per_atom_in_ranges_from_the_fermi_level": {"−1.5 to 0 eV": 0.35, "−0.3 to 0 eV": 0.43, "0 to 0.3 eV": 0.5, "0 to 1.5 eV": 0.53}, "shares_at_the_fermi_level_percent": {"Ba 5d": 32, "Ag 4d": 2, "the rest": 67}, "states_at_the_fermi_level_per_eV_per_atom_of_its_element": {"Ba 5d": 1.26, "Ag 4d": 0.031}}, "ground_state": {"method": "r²SCAN", "program": "our DFT code", "energy_above_hull_meV_per_atom": 8, "magnetic_order": "none"}, "notes_on_the_results": {"notes": ["Within 1.5 eV of the Fermi level the density of states, per eV and atom and averaged over about 0.1 eV, is highest (0.71) at the upper end of that range. Within 1.5 eV of the Fermi level it is lowest (0.17) at the lower end of that range.", "The rest of the states lies in shells that aren't named, such as most elements' outer s, or in no orbital, as between the atoms. At the Fermi level it is so large that the named shells are a poor description. Most metals' empty p shells aren't projected on, so their neighbours' counts and shares take in part of that weight."]}, "run_times": {"this_property": ["Our DFT code, r²SCAN single point with density of states, 2 runs (14 atoms, 200 k-points, 896-point k-mesh for the density of states): 13 to 15 s each on 16 vCPUs (AMD EPYC).", "Of these, the runs added for the analysis of the shells (methods run: r²SCAN) used 3.5 vCPU-minutes.", "Of these, the runs added for the analysis of the Fermi level (methods run: r²SCAN) used 4.0 vCPU-minutes.", "A calculation may also rest on runs that weren't added for it."]}}